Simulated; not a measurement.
{"formula": "Ba2CrO5", "space_group": "I4mm", "property": "band gap", "method": {"name": "HSE06, without phonons or spin–orbit coupling, but for the values that name the coupling", "program": "dft", "known_error": "We have no test on chromates, and in our tests on 35 oxides of other early transition metals with wide gaps, HSE06 lay 1.0 eV above the measured edge of absorption on average."}, "notes": ["The chromate ion also absorbs light below this gap, by an excitation within the ion, so the gap is no edge of absorption.", "Coordinates of k are in the reciprocal axes of the conventional cell."], "caution": "The crystal's structure or ground state is in some doubt; see the notes after the results.", "structure": {"cell": {"a": 5.968, "c": 7.472}, "sites": [["Ba", "4b", 0, 0.5, 0], ["Cr", "2a", 0, 0, 0.2236], ["O", "2a", 0, 0, 0.0059], ["O", "8c", 0.2043, 0.2043, 0.2823]], "relaxed_in": "r²SCAN", "starting_structure": "a calculated one from the Alexandria database"}, "values": {"band_gap_eV": 2.54, "gap_type": "indirect", "valence_top_at": "Γ", "conduction_bottom_at": "zone-boundary point k = (0, 0, 1)", "least_direct_gap_eV": 2.65, "least_direct_gap_at": "zone-boundary point k = (0, 0, 1)", "band_gap_with_spin_orbit_eV": 2.54}, "ground_state": {"method": "r²SCAN", "program": "dft", "energy_above_hull_meV_per_atom": 96, "band_gap_eV": 1.34, "magnetic_order": "none"}, "notes_on_the_results": {"notes": ["Spin–orbit coupling doesn't change the gap in r²SCAN on this structure, and so is taken not to change HSE06's.", "The remaining notes are on the crystal's structure and ground state.", "Another structure of this formula, one from OQMD in space group C2/m, lies 88 meV per atom below the crystal."]}, "run_times": {"this_property": ["HSE06 single point with band energies (8 atoms, 5×5×5 k-mesh, bands at 4 k-points): 19 s on 16 vCPUs (AMD EPYC).", "r²SCAN+SOC single point with band energies (8 atoms, 75 k-points, with a search for the band edges over many further k-points): 15 s on 16 vCPUs (AMD EPYC).", "Together these used 9.1 vCPU-minutes.", "Of these, the runs added for a study of the band edges with spin–orbit coupling (methods run: r²SCAN+SOC) used 4.0 vCPU-minutes.", "A calculation may also rest on runs that weren't added for it."]}}